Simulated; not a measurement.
{"formula": "CaSc6Se8", "space_group": "Fm-3m", "property": "electric field gradients and quadrupole couplings", "method": {"name": "r²SCAN", "program": "dft", "known_error": "In our tests on 74 crystals, 83 quadrupole couplings of various elements lay typically 10% from the measured ones, and within 25% four times in five, though small ones can be far off."}, "notes": ["The gradients are for atoms at rest. Vzz is the tensor's principal value of largest size. A coupling is the size of eQVzz/h, for the isotope's tabulated quadrupole moment Q (Stone, IAEA, INDC(NDS)-0833, 2021). A site's number counts its element's sites in the structure's order."], "caution": "Some of these results are doubtful; see the notes after them.", "structure": {"cell": {"a": 10.945}, "sites": [["Ca", "4a", 0, 0, 0], ["Sc", "24d", 0, 0.25, 0.25], ["Se", "8c", 0.25, 0.25, 0.25], ["Se", "24e", 0.2593, 0, 0]], "relaxed_in": "r²SCAN", "starting_structure": "a calculated one from the Alexandria database"}, "values": {"sites": {"Ca": {"Vzz_1e21_V_per_m2": 0.0}, "Sc": {"Vzz_1e21_V_per_m2": -0.31, "asymmetry": 0.06, "Vzz_axis": "along ⟨110⟩", "isotope": "45Sc", "quadrupole_coupling_size_MHz": 1.67, "highest_NQR_line_MHz": 0.358}, "Se1": {"Vzz_1e21_V_per_m2": 0.0}, "Se2": {"Vzz_1e21_V_per_m2": -9.2, "asymmetry": 0.0}}}, "ground_state": {"method": "r²SCAN", "program": "dft", "energy_above_hull_meV_per_atom": 56, "magnetic_order": "none"}, "notes_on_the_results": {"notes": ["At Sc, a coarser mesh of k-points changes the gradient by 7%.", "Among the atoms of Sc, Vzz lies along 6 different directions.", "At Se2, a coarser mesh of k-points may change the gradient by up to a quarter, or by 0.04 × 10²¹ V/m² where it is small."]}, "run_times": {"this_property": ["r²SCAN single point with electric field gradients (15 atoms, 9×9×9 k-mesh): 7 s on 16 vCPUs (AMD EPYC).", "r²SCAN single point with electric field gradients (15 atoms, 7×7×7 k-mesh): 29 s on 4 vCPUs (Intel Xeon).", "Together these used 3.8 vCPU-minutes."]}}